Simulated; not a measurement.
{"formula": "IrAl6Ge2", "space_group": "P-62m", "property": "relaxed structure and formation energy", "method": {"name": "r²SCAN", "program": "dft", "known_error": "On alloys and other crystals with few anions or none in our tests, it missed measured formation enthalpies by 0.05 eV per atom and volumes by 1.5% on average. Its competing phases and elements may have used any of our builds. Put on one zero, their energies agreed within 0.13 meV per atom in nine of ten, but about one magnetic run in fifty ended in another state."}, "notes": ["A learned potential took the relaxation's first steps, and DFT finished it. No distortion of lower symmetry was looked for, except any that an order of spins or orbitals brings, so the crystal may be unstable against one.", "The values with spin–orbit coupling rest on a further run, with no atom moved. All the others leave it out.", "The hull is built from a list of measured and predicted phases of these elements, in the same method. Most of those were relaxed by a learned potential and then loosely by DFT, which in a few left the potential's cell as it was.", "In our tests the cohesive energies of 22 transition metals missed by 0.4 eV per atom on average, and a compound carries its elements' errors in proportion.", "The states at the Fermi level are averaged over about 0.1 eV.", "A label such as Al1 counts that element's sites, in the structure's order.", "The formation energy is relative to fcc Ir, fcc Al and diamond Ge.", "Our list of phases has no other structure of this formula, so none was compared."], "structure": {"cell": {"a": 6.721, "c": 3.801}, "sites": [["Ir", "1a", 0, 0, 0], ["Al", "3f", 0.3784, 0, 0], ["Al", "3g", 0.7482, 0, 0.5], ["Ge", "2d", "1/3", "2/3", 0.5]], "relaxed_in": "r²SCAN", "before_relaxation": {"source": "a calculated one from the Alexandria database", "space_group": "P-62m", "cell": {"a": 6.793, "c": 3.805}, "sites": [["Ir", "1a", 0, 0, 0], ["Al", "3f", 0.3797, 0, 0], ["Al", "3g", 0.7484, 0, 0.5], ["Ge", "2d", "1/3", "2/3", 0.5]]}}, "values": {"formation_energy_eV_per_atom": -0.273, "energy_above_hull_meV_per_atom": 72, "cohesive_energy_eV_per_atom": 4.32, "band_gap_eV": 0.0, "states_at_fermi_level_per_eV_per_atom": 0.16, "unenhanced_sommerfeld_coefficient_mJ_per_K2_per_mol_of_atoms": 0.39, "density_g_per_cm3": 5.58, "volume_Å3_per_atom": 16.52, "magnetic_order": "none", "formation_energy_with_spin_orbit_eV_per_atom": -0.27, "band_gap_with_spin_orbit_eV": 0.0, "states_at_fermi_level_with_spin_orbit_per_eV_per_atom": 0.17, "dimensions_of_bonding": 3, "is_polar": false, "nearest_neighbours_Å": {"Ir–Al": 2.54, "Al–Ge": 2.56}, "neighbours": {"Ir": "9 Al at 2.54 Å [tricapped trigonal prism]", "Al1": "1 Ir at 2.54 Å, 4 Ge at 2.84 Å and 6 Al (4 at 2.94 and 2 at 3.13 Å)", "Al2": "2 Ir at 2.54 Å, 2 Ge at 2.56 Å and 8 Al (2 at 2.93, 4 at 2.94 and 2 at 3.13 Å)", "Ge": "9 Al (3 at 2.56 and 6 at 2.84 Å)"}, "shortest_distances_of_other_pairs_Å": {"Ir–Ir": 3.8, "Ge–Ge": 3.8}, "lowest_mixture_of_other_formulas": [{"formula": "IrAl4Ge", "space_group": "I4_1/amd", "share_of_atoms": 0.667, "formation_energy_eV_per_atom": -0.517, "structure_is_from": "Alexandria"}, {"formula": "Al", "share_of_atoms": 0.222}, {"formula": "Ge", "share_of_atoms": 0.111}], "energy_above_that_mixture_meV_per_atom": 72}, "notes_on_the_results": {"notes": ["No moments survive from a start with parallel spins."]}, "run_times": {"relaxation_and_ground_state": ["The learned potential PET-MAD, first guess at the structure, which DFT may not use (9 atoms): 24 s on 4 vCPUs (Intel Xeon).", "r²SCAN single point, 4 runs (9 atoms): from 8 s (243 k-points, light settings) to 15 s (832 k-points) on 4 vCPUs (AMD EPYC), summing to 42 s.", "r²SCAN relaxation (9 atoms, 360 k-points, 6 steps): 15 s on 4 vCPUs (AMD EPYC).", "r²SCAN single point with band energies (9 atoms, 360 k-points, bands at 144 k-points): 14 s on 4 vCPUs (AMD EPYC).", "r²SCAN single point with density of states (9 atoms, 200 k-points, 1,600-point k-mesh for the density of states): 10 s on 4 vCPUs (AMD EPYC).", "r²SCAN+SOC single point with density of states (9 atoms, 200 k-points, 1,600-point k-mesh for the density of states): 17 s on 16 vCPUs (AMD EPYC).", "Together these used 12 vCPU-minutes."]}}